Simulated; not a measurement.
{"formula": "La5Ni6In11", "space_group": "Cmmm", "property": "surface energy and work function", "of": {"face": "(1 1 0)", "termination": "half a plane of In, with La at 0.38 Å and Ni at 0.94 Å beneath it as cut"}, "method": {"name": "r²SCAN on a slab", "program": "dft", "known_error": "In our r²SCAN tests, work functions were 0.2 eV too low on average and up to 0.7 (37 faces of 16 crystals), and five elements' mean surface energies within 21% of measurement; compounds' are untested."}, "notes": ["The slab has no spin, so any moment that Ni would take up at the face is left out.", "The surface stress is rough: in our test on one face of a metal, it went from 0.8 to 1.9 N/m with the mesh and the thickness.", "The cut leaves half of one plane on each side, and a face that ends in a whole plane can have very different values.", "The cut breaks 25.8 La–In (3.27 to 3.58 Å), 8.6 Ni–In (2.60 to 2.73 Å), 6.5 In–In (3.27 to 3.34 Å), 2.2 La–La (3.98 Å) and 2.2 Ni–Ni (2.67 Å) bonds per nm², for the two new faces together.", "The slab is bare and stoichiometric. A learned potential (PET-OMat) chose its cut and starting positions, from which r²SCAN relaxed it. A reconstruction may have been missed, and no other thickness was tried."], "values": {"surface_energy_J_per_m2": 1.13, "work_function_eV": 3.26, "tensile_surface_stress_averaged_over_directions_N_per_m": 1.2, "outer_atoms_move_out_from_slab_middle_A": {"In": -0.01}}, "structure": {"cell": {"a": 14.73, "b": 14.703, "c": 4.462}, "sites": [["La", "2a", 0, 0, 0], ["La", "8q", 0.174, 0.362, 0.5], ["Ni", "4g", 0.4094, 0, 0], ["Ni", "8q", 0.1406, 0.0832, 0.5], ["In", "2c", 0.5, 0, 0.5], ["In", "4g", 0.2258, 0, 0], ["In", "4i", 0, 0.3376, 0], ["In", "4j", 0, 0.192, 0.5], ["In", "8p", 0.1538, 0.1901, 0]], "relaxed_in": "r²SCAN", "starting_structure": "a calculated one from the Materials Project", "slab": {"atoms": 44, "thickness_A": 10.4, "surface_cell": {"a": 8.92, "b": 10.41, "gamma": 90.0}}}, "ground_state": {"method": "r²SCAN", "program": "dft", "energy_above_hull_meV_per_atom": 0, "magnetic_order": "none"}, "notes_on_the_results": {"notes": ["Another cut of this face gives 1.12 J/m², as the mean of its two sides."]}, "run_times": {"this_property": ["The learned potential PET-OMat, first guess at the structure, which DFT may not use (22 atoms): 9 s on 4 vCPUs (Intel Xeon).", "The learned potential PET-OMat, screening and relaxations of candidate slabs, 3 runs (at most 112 atoms): from 61 s (1 face) to 3.4 min (13 faces) on 16 vCPUs (AMD EPYC), summing to 5.7 min.", "r²SCAN relaxation in a fixed cell, 6 runs (cell with vacuum): from 71 s (44 atoms, 27 k-points, 4 steps) to 7.0 min (88 atoms, 15 k-points, 6 steps) on 16 vCPUs (Intel Xeon), summing to 17 min.", "r²SCAN single point, 11 runs: from 95 s (44 atoms, 52 k-points, cell with vacuum) to 8.9 min (88 atoms, 28 k-points, cell with vacuum) on 16 vCPUs (Intel Xeon), summing to 30 min.", "Together these used 14 vCPU-hours.", "These runs were for 6 cuts of its faces together."]}}